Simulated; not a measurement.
{"formula": "Mg2Ir5CuB2", "space_group": "P4/mbm", "property": "Mössbauer parameters", "of": {"nucleus": "193Ir"}, "method": {"name": "r²SCAN", "program": "dft", "known_error": "These runs use's own PAW data, which differ from the ground state's."}, "notes": ["Spin–orbit coupling is left out, which can move the gradients at and beside Ir. In our tests it moved some heavy elements' by next to nothing, and Bi's in Bi₂Se₃ by over half."], "caution": "Some of these results are doubtful; see the notes after them.", "structure": {"cell": {"a": 9.352, "c": 2.909}, "sites": [["Mg", "4g", 0.1767, 0.6767, 0], ["Ir", "2c", 0, 0.5, 0.5], ["Ir", "8j", 0.0705, 0.2144, 0.5], ["Cu", "2a", 0, 0, 0], ["B", "4g", 0.3722, 0.8722, 0]], "relaxed_in": "r²SCAN", "starting_structure": "a calculated one from the Open Quantum Materials Database"}, "values": {"sites": {"Ir1": {"isomer_shift_mm_per_s": -0.18, "quadrupole_splitting_mm_per_s": -1.56, "Vzz_1e21_V_per_m2": -9.77, "asymmetry": 0.45, "Vzz_axis": "at right angles to c"}, "Ir2": {"isomer_shift_mm_per_s": -0.35, "quadrupole_splitting_mm_per_s": 1.18, "Vzz_1e21_V_per_m2": 7.59, "asymmetry": 0.27, "Vzz_axis": "at right angles to c"}}, "mean_isomer_shift_mm_per_s": -0.32}, "ground_state": {"method": "r²SCAN", "program": "dft", "energy_above_hull_meV_per_atom": 0, "magnetic_order": "none"}, "notes_on_the_results": {"notes": ["The parameters are for atoms at rest. Velocities are for the γ ray of 73 keV. The splitting has the sign of eQVzz, for the ground level's tabulated quadrupole moment Q of +751 mb (Stone, IAEA, INDC(NDS)-0833, 2021). A site's number counts its element's sites in the structure's order.", "At Ir1, a coarser mesh of k-points changes the quadrupole splitting by 0.11 mm/s.", "At Ir2, a coarser mesh of k-points changes the quadrupole splitting by 0.07 mm/s.", "By Löwdin's projections in the DFT code, Ir1's d orbitals hold 8.06 electrons, and dxy + dx²−y² − (dxz + dyz)/2 − dz² is +0.33, with z along the axis of Vzz; Ir2's d orbitals hold 8.16 electrons, and dxy + dx²−y² − (dxz + dyz)/2 − dz² is −0.30, with z along the axis of Vzz. These counts move charge from anions to cations, so they compare only between sites with like neighbours, and to about 0.03 electron. A positive imbalance makes Vzz more positive, but uneven p orbitals, which aren't counted, often outweigh it.", "The isomer shift is against Ir metal, from the density at the nucleus by a straight line that is fitted to the measured shifts of 7 sites. So few sites make the known error itself unsure, and five of them are complex ions, which we calculated in salts of our own choice.", "The remaining notes are on the crystal's structure and ground state.", "Spin–orbit coupling takes the ground state's density of states at the Fermi level from 0.38 to 0.46 per eV per atom."]}, "run_times": {"this_property": ["r²SCAN single point with electric field gradients (20 atoms, 700 k-points): 6.4 min on 4 vCPUs (Intel Xeon).", "r²SCAN single point with electric field gradients on a coarser k-mesh as a check (20 atoms, 352 k-points): 26 s on 4 vCPUs (Intel Xeon).", "r²SCAN single point (20 atoms, 352 k-points): 19 s on 16 vCPUs (AMD EPYC).", "Together these used 32 vCPU-minutes."]}}